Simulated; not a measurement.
{"formula": "Y3TaO7", "space_group": "C222_1", "property": "surface energy and band edges", "of": {"face": "(0 1 1)", "termination": "2 O, with O at 0.18 Å beneath it as cut"}, "method": {"name": "r²SCAN on a slab, with HSE06 for the band edges that are marked so", "program": "dft", "known_error": "In our tests on ten faces, ionisation energies were on average 0.4 eV off in HSE06 and 0.8 in r²SCAN, and up to 1.1 and 1.7 too low (MgO), and seven faces' affinities 0.3 and 0.4 eV off on average, and up to 0.9 and 1.2; the surface energy is untested."}, "notes": ["The band edges are the crystal's own, and leave out the face's states in the gap.", "The cut breaks 12.4 Y–O (2.26 to 2.41 Å) and 2.1 Ta–O (1.99 Å) bonds per nm², for the two new faces together.", "The slab is bare and stoichiometric. A learned potential (PET-OMat) chose its cut and starting positions, from which r²SCAN relaxed it, with its middle held. A reconstruction may have been missed.", "The values leave out spin–orbit coupling.", "The remaining notes are on the crystal's structure and ground state.", "In a wide-gap oxide of Ti, V, Nb, Ta, Mo or W, the gap in r²SCAN is typically 0 to 15% below the measured edge of absorption, by our tests."], "caution": "Some of these results are doubtful; see the notes after them.", "structure": {"cell": {"a": 7.506, "b": 10.491, "c": 7.431}, "sites": [["Y", "4a", -0.0327, 0, 0], ["Y", "8c", 0.2328, 0.2675, 0.2579], ["Ta", "4a", 0.4982, 0, 0], ["O", "4b", 0, 0.1396, 0.25], ["O", "4b", 0, 0.4331, 0.25], ["O", "4b", 0, 0.8711, 0.25], ["O", "8c", 0.1803, 0.3717, 0.5423], ["O", "8c", 0.2046, 0.3772, 0.9755]], "relaxed_in": "r²SCAN", "starting_structure": "a measured one from the Crystallography Open Database", "slab": {"atoms": 132, "thickness_A": 18.2, "surface_cell": {"a": 7.51, "b": 12.86, "gamma": 90.0}}}, "values": {"surface_energy_J_per_m2": 0.96, "ionisation_energy_eV": 6.53, "electron_affinity_eV": 2.45, "ionisation_energy_hse06_eV": 7.27, "electron_affinity_hse06_eV": 2.08, "gap_at_face_eV": 3.94, "filled_surface_states_above_valence_top_eV": 0.15, "tensile_surface_stress_averaged_over_directions_N_per_m": 3.2, "outer_atoms_move_out_from_slab_middle_A": {"O": {"least": -0.14, "greatest": 0.02}}}, "ground_state": {"method": "r²SCAN", "program": "dft", "energy_above_hull_meV_per_atom": 0, "magnetic_order": "none"}, "notes_on_the_results": {"notes": ["Relaxing moves O atoms by up to 1.4 Å, so the values are of a face that has rearranged, and may no longer end as it was cut."]}, "run_times": {"this_property": ["The learned potential PET-OMat, first guess at the structure, which DFT may not use (22 atoms): 11 s on 4 vCPUs (AMD EPYC).", "The learned potential PET-OMat, screening and relaxations of candidate slabs, 4 runs: from 2.4 min (at most 200 atoms, 1 face) to 6.5 min (at most 128 atoms, 13 faces) on 16 vCPUs, summing to 14 min.", "r²SCAN relaxation in a fixed cell, 6 runs (cell with vacuum): from 1.7 min (44 atoms, 9 k-points, 7 steps) to 22 min (132 atoms, 6 k-points, 8 steps) on 16 vCPUs (AMD EPYC), summing to 49 min.", "r²SCAN single point, 9 runs (cell with vacuum): from 30 s (88 atoms, 2 k-points) to 2.6 min (132 atoms, 6 k-points) on 16 vCPUs (AMD EPYC), summing to 10 min.", "r²SCAN single point, 4 runs: from 20 s (22 atoms, 48 k-points) to 55 s (44 atoms, 4 k-points, cell with vacuum) on 4 vCPUs (AMD EPYC), summing to 2.3 min.", "r²SCAN single point with band energies, 3 runs (cell with vacuum): from 2.2 min (66 atoms, 16 k-points, bands at 20 k-points) to 16 min (132 atoms, 6 k-points, bands at 14 k-points) on 16 vCPUs (AMD EPYC), summing to 20 min.", "r²SCAN single point with band energies, 2 runs (22 atoms, bands at 1 k-point): 18 s (3×3×3 k-mesh) and 21 s (36 k-points) on 4 vCPUs (AMD EPYC).", "HSE06 single point with band energies (22 atoms, 3×3×3 k-mesh, bands at 4 k-points): 90 s on 16 vCPUs (Intel Xeon).", "HSE06 single point (88 atoms, 2 k-points, cell with vacuum): 13 min on 32 vCPUs (AMD EPYC).", "HSE06 single point (44 atoms, 4 k-points, cell with vacuum): 5.7 min on 16 vCPUs (AMD EPYC).", "Together these used 34 vCPU-hours.", "These runs were for 3 cuts of its faces together."]}}